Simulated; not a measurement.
{"formula": "KPt2S3", "space_group": "R-3m", "property": "doping limits", "method": {"name": "r²SCAN supercells of the charged native defects, at one k-point, corrected for their size, and set against HSE06's band edges", "program": "VASP 6.6.1, with our DFT code for the band edges and the permittivity, and pydefect 0.10.1 for the correction", "known_error": "Where two crystals' limits differed by 0.75 eV or more, the one with the lower value had reached the higher measured carrier density in 26 of 26 p-type pairs, mostly against three oxides, and 36 of 47 n-type ones, and in wide gaps the limits can be too hopeful by 0.7 eV or more."}, "notes": ["The limits are from vacancies of K, Pt and S; interstitial K, Pt and S; the antisites K on Pt, K on S, Pt on K, Pt on S, S on K and S on Pt. Net charges are in brackets, with any spin. The elements' usual charges are no guide here, so each is taken with its electrons paired at growing charges of both signs, up to one that is too great for it, and beyond 4 only as far as its ions' full charges lead. One that involves only K keeps its usual charge, though. Unpaired electrons are tried where one of those states has a level for them. A listed state needn't be the defect's stable one anywhere in the gap, and at a high charge may include carriers that the host traps beside it. A defect that rebuilds its bonds in a way that wasn't calculated may cost less, which would make a limit too hopeful. The supercell has 48 atoms, and its images lie 10.4 Å apart. There, at one mean-value k-point, away from Γ, VASP relaxed 150 defect structures with PBEsol, and then, with r²SCAN, each defect's best at each charge that it held. A relaxation stops, often at its first step in the second functional, once it is predicted to gain under 4 meV more in the first or 8 meV in the second, and that gain is counted. One that runs out of steps may have up to 50 meV left. The size correction (after Kumagai and Oba) uses a static permittivity of 5.4 to 13.2 by axis.", "A limit is the Fermi level at which the first of these native defects costs nothing, and says nothing of whether a dopant dissolves or is shallow.", "The remaining notes are on the crystal's structure and ground state.", "The gap in r²SCAN is typically 20 to 30% too narrow, by our tests."], "values": {"host_band_gap_eV": 2.12, "p_type_limit_above_valence_band_eV": 0.09, "n_type_limit_below_conduction_band_eV": null, "growth_for_these_limits": "the best for each doping"}, "structure": {"cell": {"a": 7.087, "c": 19.208}, "sites": [["K", "6c", 0, 0, 0.194], ["Pt", "3a", 0, 0, 0], ["Pt", "9e", 0.5, 0, 0], ["S", "18h", 0.1704, 0.8296, 0.0613]], "relaxed_in": "r²SCAN", "starting_structure": "a measured one from the Crystallography Open Database"}, "ground_state": {"method": "r²SCAN", "program": "our DFT code", "energy_above_hull_meV_per_atom": 0, "magnetic_order": "none"}, "notes_on_the_results": {"notes": ["Aligned by the mean electrostatic potential, HSE06's valence-band top lies 0.47 eV below r²SCAN's, and its conduction-band bottom 0.25 eV above r²SCAN's, whose gap is 1.40 eV with the supercell's settings. These values leave out spin–orbit coupling, which narrows the ground state's gap by 0.10 eV. The chemical potentials are bounded by the crystal's competing phases, calculated in our DFT code with r²SCAN at 0 K. Any lower form of its own formula is ignored.", "p-type limit: 0.09 eV, counted from the valence-band top into the gap. With the Fermi level there, interstitial K (+) costs nothing. By HSE06's edges that is too near the edge to tell whether p-type doping is hindered. This is in the growth that favours p-type doping most, with chemical potentials, counted from the elements at 0 K, of −2.43 eV for K, −0.83 eV for Pt and −0.26 eV for S, in equilibrium with solid PtS₂ from the Materials Project and solid PtS from the Materials Project.", "In that growth, with the Fermi level at the valence-band top, the formation energies, in the order in which the donors would pin it, are −0.09 eV for interstitial K (+), 0.73 eV for S on K (3+), 0.63 eV for S on K (2+, spin 1/2), 0.70 eV for S on Pt (2+), 0.79 eV for the Pt vacancy (2+), 1.02 eV for interstitial Pt (2+), 1.35 eV for interstitial S (2+), 0.81 eV for S on Pt (+, spin 1/2), 2.78 eV for the S vacancy (3+, spin 1/2), 0.93 eV for interstitial S (+, spin 1/2), 0.97 eV for S on K (+, spin 1), 3.07 eV for K on S (3+), 1.23 eV for interstitial Pt (+, spin 1/2), 2.49 eV for K on S (2+, spin 1/2), 2.75 eV for the S vacancy (2+), 1.51 eV for the Pt vacancy (+, spin 1/2), 1.94 eV for the S vacancy (+, spin 1/2), 2.11 eV for K on Pt (+), 2.19 eV for K on S (+) and 2.75 eV for Pt on K (+, spin 1). Where a defect costs more at a greater charge, by these energies it never takes that charge with the Fermi level in the gap. Interstitial K (+) has 6 S at 2.90 Å.", "n-type limit: not settled, since the whole cell rearranged around interstitial Pt (4−), which might pin first. The structures that did settle put it at 0.10 eV or more, counted from the conduction-band bottom into the gap. With the Fermi level at that value, the K vacancy (−) costs nothing. This is with chemical potentials, counted from the elements at 0 K, of −1.83 eV for K, −0.24 eV for Pt and −0.85 eV for S, in equilibrium with solid K₂Pt₅S₆ (structure by analogy) and solid K₂PtS₂ from the Materials Project. The limit depends on how stable solid K₂Pt₅S₆ really is, for which only a predicted structure was used.", "In that growth, with the Fermi level at the conduction-band bottom, the formation energies, in the order in which the acceptors would pin it, are −0.10 eV for the K vacancy (−), −0.12 eV for interstitial Pt (2−), 0.39 eV for the Pt vacancy (2−), 0.41 eV for interstitial Pt (−, spin 1/2), 1.70 eV for the S vacancy (2−), 3.43 eV for the Pt vacancy (4−), 1.80 eV for S on K (2−, spin 1/2), 2.81 eV for Pt on S (3−, spin 1/2), 2.81 eV for K on Pt (3−), 2.83 eV for the Pt vacancy (3−, spin 1/2), 3.96 eV for Pt on S (4−), 2.09 eV for Pt on S (2−), 3.43 eV for S on K (3−, spin 1), 3.46 eV for K on S (3−), 1.15 eV for K on Pt (−), 1.16 eV for S on K (−), 1.19 eV for the Pt vacancy (−, spin 1/2), 2.45 eV for S on Pt (2−), 2.59 eV for interstitial S (2−), 5.35 eV for Pt on K (4−, spin 3/2), 2.77 eV for K on Pt (2−, spin 1/2), 4.50 eV for Pt on K (3−, spin 1), 1.61 eV for the S vacancy (−, spin 1/2), 3.59 eV for Pt on K (2−, spin 1/2), 2.09 eV for K on S (−), 2.19 eV for Pt on S (−, spin 1/2), 2.44 eV for S on Pt (−, spin 1/2), 2.67 eV for interstitial S (−, spin 1/2) and 3.04 eV for Pt on K (−). Where a defect costs more at a greater charge, by these energies it never takes that charge with the Fermi level in the gap. For a lower form of K on S (3−), S on Pt (4−) and S on Pt (6−) there is only a rough estimate from PBEsol, by which each would pin the Fermi level later. Around the K vacancy (−), its 9 nearest S (at first 3.30 to 3.85 Å away) move by under 0.05 Å on average, and its 4 nearest Pt (at first 3.37 to 3.73 Å away) move about 0.05 Å outwards.", "The Pt vacancy (4+), the Pt vacancy (3+), the S vacancy (4+), interstitial Pt (4+), interstitial Pt (3+), interstitial S (4+), interstitial S (3+), K on Pt (3+), K on Pt (2+), Pt on K (3+), Pt on K (2+), Pt on S (2+), Pt on S (+), S on Pt (4+) and S on Pt (3+) are left out, since each doesn't hold that charge here, and takes electrons from the valence band or from distant atoms. The S vacancy (4−), interstitial S (4−), interstitial S (3−) and K on S (2−) are left out, since each doesn't hold that charge here, and gives electrons to the conduction band or to distant atoms. Whether a defect holds a charge was tested only in PBEsol or r²SCAN, so a state that is left out might be held with the Fermi level between r²SCAN's band edge and HSE06's. The p-type limit lies beyond r²SCAN's own band edge, so such a state could pin the Fermi level sooner. A hole or an electron in a wide orbital that is made of a band's own states is taken to move with that band's edge from r²SCAN to HSE06. The formation energies above include that change, which is 0.94 eV for the S vacancy (2+), 0.94 eV for the S vacancy (3+, spin 1/2), 0.94 eV for interstitial S (2+), 0.47 eV for interstitial S (+, spin 1/2), 0.94 eV for K on S (3+), 0.47 eV for K on S (2+, spin 1/2), 0.25 eV for Pt on K (3−, spin 1), 0.25 eV for Pt on K (4−, spin 3/2), 0.49 eV for Pt on S (4−), 0.25 eV for S on K (3−, spin 1) and 0.25 eV for S on K (2−, spin 1/2)."]}, "run_times": {"this_property": ["Our DFT code, r²SCAN single point (12 atoms, 50 k-points): 4 s on 4 vCPUs (Intel Xeon 6975P-C).", "Our DFT code, HSE06 single point (12 atoms, 4×4×4 k-mesh): 22 s on 16 vCPUs (AMD EPYC).", "Our DFT code, r²SCAN single point with band energies (12 atoms, 4×4×4 k-mesh, bands at 4 k-points): 9 s on 4 vCPUs (Intel Xeon).", "Our DFT code, r²SCAN DFPT Γ-point phonons, permittivity and Born charges with their ground state (12 atoms, 108 k-points, further k-points of its own for the field's response): 56 s on 16 vCPUs (AMD EPYC).", "pydefect, finite-size charge corrections, 214 runs: 1 to 3 s each on 4 vCPUs, summing to 6.2 min.", "Its runs, timed or not, include those on the perfect crystal, and any on an element, but not those behind its hull of competing phases."]}}